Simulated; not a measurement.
{"property": "how strain changes a point defect's energies", "host": "fcc Pt", "formula": "Pt", "defect": "Au on a site of Pt", "symbol": "Au_Pt", "method": "Plane-wave PAW DFT, in a supercell of 108 sites with 6×6×6 k-points, Methfessel–Paxton smearing of 0.2 eV and the defect's own symmetry, at 0 K and without vibrations, dispersion or spin–orbit coupling. It started on that site and was rattled and relaxed, and no other site was searched. PBEsol relaxed the atoms to 0.005 eV/Å without strain, and to 0.01 at each strain of the series. r²SCAN and RPBE each moved the atoms again, without strain. Each method has its own lattice and elastic constants, and its cutoff's middle is 390 eV in PBEsol, 570 eV in r²SCAN and 390 eV in RPBE. Each relaxed cell was searched for lower electronic states of that symmetry. A strained one starts from the unstrained structure and magnetic order, so another form may come lower under strain. Dipoles come from the stress less the perfect supercell's, averaged over the defect's own symmetry.", "known_error": "On about 4×4×4 k-points the main method (PBEsol, or RPBE in Fe, Co and Ni) missed 63 measured volumes of solutes and vacancies in elemental metals by just over 25% of their mean size on average, with every clear sign right, which narrowly fails a mark that was set beforehand. It was worst in iron and for both vacancies that were checked, whose contractions came out about twice the measured ones. No compound was checked. The series' departures from straight lines depend on the k-mesh, and are unsure.", "definitions": "Strain and stress are positive in tension. The conventional cell's a lies along x and its b in the plane of x and y, and tensors are listed as xx, yy, zz, yz, xz and xy. The elastic dipole is minus the formation energy's slope in the strain, with the atoms' chemical potentials fixed. The relaxation volume is that energy's slope in the pressure, where 1 Å³ is 6.24 meV/GPa. It's the crystal's change of volume at a fixed number of sites. An atom's listed neighbours are only its nearest, and may leave out bonds that are over about a tenth longer. Under biaxial strain the crystal is a film on the named plane with a free face, and under uniaxial stress a bar along the named direction with free sides, both by linear elasticity.", "notes": ["r²SCAN has no value for the defect, since the perfect supercell fell into another electronic state."], "host_crystal": {"space_group": "Fm-3m", "a_b_c_Å": {"PBEsol": [3.918, 3.918, 3.918], "r²SCAN": [3.94, 3.94, 3.94], "RPBE": [3.992, 3.992, 3.992]}, "volume_per_atom_Å3": {"PBEsol": 15.03, "r²SCAN": 15.29, "RPBE": 15.91}, "bulk_modulus_GPa": {"PBEsol": 288, "r²SCAN": 272, "RPBE": 231}, "elastic_constants_in_PBEsol_GPa": {"C11": 359, "C12": 253, "C44": 76}}, "structure_in_PBEsol": {"point_group_within_0.04_Å": "m-3m", "in_words": "One Au has 12 Pt at 2.79 Å, and lies on a site of Pt, which in the perfect crystal has 12 neighbours at a mean 2.77 Å.", "nearest_atoms_Å": ["Au 0.00 0.00 0.00", "Pt 1.97 1.97 0.00", "Pt 1.97 0.00 1.97", "Pt 1.97 0.00 -1.97", "Pt -1.97 1.97 0.00", "Pt -1.97 -1.97 0.00", "Pt 0.00 -1.97 -1.97", "Pt -1.97 0.00 1.97", "Pt 0.00 1.97 1.97", "Pt 0.00 -1.97 1.97", "Pt 1.97 -1.97 0.00", "Pt -1.97 0.00 -1.97", "Pt 0.00 1.97 -1.97"]}, "Bader_charges_and_volumes_in_PBEsol": "Au +0.02 e and 15.1 Å³", "elastic_dipole_eV": {"PBEsol": [3.2, 3.2, 3.2, 0.0, 0.0, 0.0], "RPBE": [3.2, 3.2, 3.2, 0.0, 0.0, 0.0]}, "relaxation_volume_Å3": {"PBEsol": 1.8, "RPBE": 2.2}, "slopes_of_the_formation_energy": {"meV_per_%_of_biaxial_strain": {"(1 1 1)": {"PBEsol": -25, "RPBE": -24}}, "meV_per_%_of_strain_under_uniaxial_stress": {"[1 0 0]": {"PBEsol": -6, "RPBE": -5}}}, "agreement_of_the_methods": "Each of the defect's volumes and slopes has 2 methods. Of the 2 that aren't close to zero, they agree on every sign, and their range is a median 12% of the largest size.", "series_in_PBEsol": {"hydrostatic_pressure": {"volume_change_%": [-1.5, 0.0, 1.5], "pressure_GPa": [4.5, 0.0, -4.13], "defect": {"change_in_formation_energy_meV": [48, 0, -48], "mean_distance_from_Au_to_its_12_nearest_Pt_Å": [2.773, 2.788, 2.802]}}, "biaxial_strain_on_(1 1 1)": {"strain_%": [-2.0, -1.0, 0.0, 1.0, 2.0], "stress_GPa": [-8.05, -3.65, 0.0, 3.17, 6.1], "volume_change_per_unit_strain": 0.78, "defect": {"change_in_formation_energy_meV": [53, 26, 0, -24, -45], "mean_distance_from_Au_to_its_12_nearest_Pt_Å": [2.773, 2.781, 2.788, 2.796, 2.805]}}, "uniaxial_stress_along_[1 0 0]": {"strain_%": [-1.0, 0.0, 1.0], "stress_GPa": [-1.44, 0.0, 1.56], "volume_change_per_unit_strain": 0.17, "defect": {"change_in_formation_energy_meV": [5, 0, -6], "mean_distance_from_Au_to_its_12_nearest_Pt_Å": [2.787, 2.788, 2.79]}}}, "run_times": ["PBEsol relaxation, in the DFT code (108 atoms): 59 s on 32 vCPUs (Intel Xeon).", "PBEsol relaxation and search for lower states of the perfect supercell, in the DFT code (108 atoms): 134 s on 32 vCPUs (AMD EPYC).", "PBEsol relaxation and search for lower states, in the DFT code (108 atoms): 330 s on 32 vCPUs (AMD EPYC 9755).", "PBEsol relaxations and searches for lower states under strain of the perfect supercell, in the DFT code, 3 runs (108 atoms): 250 to 913 s each on 32 vCPUs (AMD EPYC).", "PBEsol relaxations and searches for lower states under strain, in the DFT code, 3 runs (108 atoms): 466 to 2,643 s each on 32 vCPUs (AMD EPYC, Intel Xeon).", "r²SCAN relaxation and search for lower states of the perfect supercell, in the DFT code (108 atoms): 487 s on 32 vCPUs (Intel Xeon).", "r²SCAN relaxation and search for lower states, in the DFT code (108 atoms): 1,418 s on 32 vCPUs (Intel Xeon).", "RPBE relaxation and search for lower states of the perfect supercell, in the DFT code (108 atoms): 155 s on 32 vCPUs (AMD EPYC).", "RPBE relaxation and search for lower states, in the DFT code (108 atoms): 517 s on 32 vCPUs (Intel Xeon)."]}